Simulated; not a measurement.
{"formula": "NaSbF4", "space_group": "P2_1/c", "property": "effective masses", "method": {"name": "r²SCAN+rVV10 without spin–orbit coupling or phonons, as the bare bands' conductivity masses, averaged over each edge's carriers at 300 K", "program": "The DFT code and BoltzTraP2 26.3.1", "known_error": "In our tests against HSE06 with spin–orbit coupling, r²SCAN's mean masses were 8% off for the electrons of 12 semiconductors and 13% off for the holes of nine, which were mostly too light."}, "notes": ["The layers lie in the bc plane.", "A carrier's mass is the harmonic mean over directions.", "The distance to the next band is the least at one k-point, among the states within 0.1 eV of the edge.", "Spin–orbit coupling on its heavy atoms can change the masses markedly.", "Coordinates of k are in the reciprocal axes of the conventional cell.", "The remaining notes are on the crystal's structure and ground state.", "The gap of a halide in r²SCAN+rVV10 is typically 25 to 35% too narrow, by our tests."], "caution": "The crystal's structure or ground state is in some doubt; see the notes after the results.", "values": {"electron_mass_mₑ": 1.3, "electron_masses_by_direction_mₑ": {"at 2° from the normal to the bc plane": 3.6, "across that direction": 0.99}, "electron_mass_within_layers_mₑ": 0.99, "electron_density_of_states_mass_mₑ": 2.2, "effective_density_of_conduction_states_at_300_K_per_cm3": 8.2e+19, "conduction_bottom_at": "near k = (0.5, 0.28, 0)", "distance_to_the_next_conduction_band_eV": 0.31, "hole_mass_mₑ": 2.9, "hole_masses_by_direction_mₑ": {"along b": 2.1, "at 3° from the normal to the bc plane": 2.1, "at 3° from c": 12}, "hole_mass_within_layers_mₑ": 3.5, "hole_density_of_states_mass_mₑ": 3.7, "effective_density_of_valence_states_at_300_K_per_cm3": 1.8e+20, "valence_top_at": "Γ", "distance_to_the_next_valence_band_eV": 0.0}, "structure": {"cell": {"a": 7.87, "b": 5.316, "c": 8.486, "beta": 97.54}, "sites": [["Na", "4e", 0.1221, 0.2203, 0.1478], ["Sb", "4e", 0.336, 0.7366, 0.3709], ["F", "4e", 0.1221, 0.5653, 0.8488], ["F", "4e", 0.1631, 0.0353, 0.9166], ["F", "4e", 0.2623, 0.5997, 0.157], ["F", "4e", 0.394, 0.0449, 0.2332]], "relaxed_in": "r²SCAN+rVV10", "starting_structure": "a measured one from the Crystallography Open Database"}, "ground_state": {"method": "r²SCAN+rVV10", "program": "dft", "energy_above_hull_meV_per_atom": 0, "magnetic_order": "none"}, "notes_on_the_results": {"notes": ["The remaining notes are on the crystal's structure and ground state.", "Its volume ends 8% smaller than in the measured structure from which it began. The calculation leaves out thermal and zero-point expansion.", "Learned potentials relaxed some other structures of this formula and put them higher, and DFT didn't calculate them, so one may still be lower."]}, "run_times": {"this_property": ["r²SCAN+rVV10 single point with band energies, 6 runs (24 atoms, 32 k-points): from 6 s (bands at 5 k-points) to 36 s (bands at 293 k-points) on 16 vCPUs (AMD EPYC), summing to 2.3 min.", "r²SCAN+rVV10 single point with band energies (24 atoms, 32 k-points, bands at 1 k-point): 17 s on 4 vCPUs (AMD EPYC).", "BoltzTraP2, band interpolation and Boltzmann transport (24 atoms, 5 bands, 564 irreducible k-points): 17 s on 4 vCPUs (Intel Xeon).", "Together these used 39 vCPU-minutes."]}}